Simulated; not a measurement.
{"subject": "Segregation of O as an interstitial to the (114)[1-10] symmetric tilt boundary of MoSi2 (C11b)", "series": ["Guests as interstitials at the (114)[1-10] symmetric tilt boundary of MoSi2 (C11b), in which the guest changes", "O as an interstitial at the grain boundaries of MoSi2 (C11b), in which the boundary changes"], "method": "Plane-wave PAW r²SCAN, at a cutoff of 540 eV, with no spin–orbit coupling, zero-point energy or entropy. The periodic cell has 144 sites and one guest for every 0.81 nm² of the boundary, 9.1 Å from its images. Its size is fixed, and its second boundary, whose atoms are held, is 12.0 Å away. The learned potential PET-MAD proposed forms at the boundary from 66 starts. r²SCAN relaxed 6 of those forms, mostly the likeliest to be lowest. The perfect crystal, in a cell of 81 sites, was searched likewise. The potential also started the guest on the host's sites, with that atom pushed into a hole or onto the face, and in further holes. Forms that DFT found lower from those are included. Throughout, the perfect crystal included, the guest is an added atom. It may prefer another sort of site, which isn't compared here. A guest beside a vacancy wasn't tried, and a large one may lie lower there. Relaxations ran to 0.015 eV/Å, looser than the program's default, on 4 k-points with a Gaussian smearing of 0.25 eV. Each energy is a single point on 29 k-points, at a smearing of 0.15 eV, with a search for lower electronic states, extrapolated to no smearing. In those the program solves a few k-points and interpolates to the rest, which isn't its default, and the search's trials take a coarser mesh. The other cells' meshes are about as dense. The other methods are such single points on r²SCAN's lowest structures, scaled to their own volume of MoSi2: PBEsol (510 eV, lengths × 0.9978) and RPBE (510 eV, lengths × 1.0101). Neighbours are an element's atoms up to 1.25 times as far as its nearest. A Bader charge is left out where the program warned that the basins are ill-defined. A segregation energy is a form's energy less that of the guest's lowest form in the perfect crystal, so a negative one means that the boundary binds it. The perfect crystal's lowest form was also relaxed in r²SCAN in a cell of 432 sites. That changes its lowest energy by -0.08 eV in r²SCAN, -0.08 eV in PBEsol and -0.08 eV in RPBE, and the segregation energies count from there. Whether the guest would dissolve or precipitate isn't tested.", "known_errors": "In our tests on 6 cases in conducting compounds, twice the area moved the lowest segregation energy by 0.03 eV on average (3% of the mean size, and at most 0.05 eV), and the change in the work of separation by 0.02 eV on average (2% of the mean size, and at most 0.03 eV). Harder searches on other potentials found a form over 0.05 eV lower, in the bulk or at the boundary, in 1 of 20 random cases, and on the faces in 1 of 20. The wider cells were of NiAl, RuAl and TiN, the searches were in those, ZrN and TaN, and neither had a silicide or an antisite. An added guest in a conducting compound has many forms. In MoSi2 and WSi2 a defect's energy can converge slowly with the cell's size. So a weak binding's sign may differ at a lower coverage. ", "lab_check": "Too few measurements could be compared to pass or fail our segregation energies in conducting compounds. Against the only one, a loosely measured free energy in NiAl, r²SCAN bound the guest too strongly, by 438% of the measured size.", "clean_boundary": {"method": "r²SCAN", "crystal": "C11b", "disorientation_deg": 81.73, "energy_J_m2": 1.927, "excess_volume_A": 0.18, "work_of_separation_J_m2": 3.55, "roomiest_hole_radius_A": 2.0, "roomiest_hole_radius_in_the_bulk_A": 1.73, "repeat_in_coincidence_cells": 1, "found_by": "A search of 1,201 trials on interatomic potentials, ranked by the learned PET-MAD, varied the grains' slide, the boundary's number of atoms and its repeat, at the crystal's composition. r²SCAN relaxed the lowest candidates, and this is the lowest of those that ended soundly, or the simplest that ties with it."}, "in_the_perfect_crystal": [{"form": "interstitial", "r²SCAN": {"nearest_site_of_the_clean_cell_A": 1.65, "guest_to_neighbours_A": {"Si": [1.79, 1.79], "Mo": [2.04, 2.04]}, "guest_Voronoi_volume_A3": 8.7, "largest_move_of_the_host_A": 0.22, "guest_Bader_charge_e": -1.67}}, {"form": "interstitial", "r²SCAN": {"nearest_site_of_the_clean_cell_A": 1.19, "guest_to_neighbours_A": {"Si": [1.6, 1.74], "Mo": [1.98]}, "guest_Voronoi_volume_A3": 9.4, "largest_move_of_the_host_A": 0.45, "guest_Bader_charge_e": -1.73, "above_the_lowest_eV": 0.14}}], "at_the_boundary": [{"form": "interstitial, on the plane", "such_places_per_nm2": 3.69, "r²SCAN": {"nearest_site_of_the_clean_cell_A": 1.32, "guest_to_neighbours_A": {"Si": [1.66, 1.73, 1.92]}, "guest_Voronoi_volume_A3": 10.5, "largest_move_of_the_host_A": 0.43, "guest_Bader_charge_e": -1.81, "segregation_energy_eV": -2.78}}, {"form": "interstitial, 0.7 Å from the plane", "such_places_per_nm2": 3.69, "r²SCAN": {"nearest_site_of_the_clean_cell_A": 1.31, "guest_to_neighbours_A": {"Si": [1.64, 1.78, 1.85]}, "guest_Voronoi_volume_A3": 10.6, "largest_move_of_the_host_A": 1.27, "guest_Bader_charge_e": -1.83, "segregation_energy_eV": -2.43}}, {"form": "interstitial, 0.5 Å from the plane", "such_places_per_nm2": 3.69, "r²SCAN": {"nearest_site_of_the_clean_cell_A": 1.38, "guest_to_neighbours_A": {"Si": [1.68, 1.73], "Mo": [2.05]}, "guest_Voronoi_volume_A3": 10.1, "largest_move_of_the_host_A": 0.33, "guest_Bader_charge_e": -1.7, "segregation_energy_eV": -1.97}}, {"form": "interstitial, 0.5 Å from the plane", "such_places_per_nm2": 3.69, "r²SCAN": {"nearest_site_of_the_clean_cell_A": 1.44, "guest_to_neighbours_A": {"Si": [1.74, 1.75], "Mo": [2.08, 2.17]}, "guest_Voronoi_volume_A3": 10.5, "largest_move_of_the_host_A": 0.38, "segregation_energy_eV": -1.93}}, {"form": "interstitial, 0.8 Å from the plane", "such_places_per_nm2": 3.69, "r²SCAN": {"nearest_site_of_the_clean_cell_A": 1.54, "guest_to_neighbours_A": {"Si": [1.73, 1.77], "Mo": [2.11, 2.12]}, "guest_Voronoi_volume_A3": 10.1, "largest_move_of_the_host_A": 0.28, "guest_Bader_charge_e": -1.66, "segregation_energy_eV": -1.81}}, {"form": "interstitial, 1.1 Å from the plane", "such_places_per_nm2": 3.69, "r²SCAN": {"nearest_site_of_the_clean_cell_A": 1.33, "guest_to_neighbours_A": {"Si": [1.71, 1.72], "Mo": [2.05, 2.16]}, "guest_Voronoi_volume_A3": 9.8, "largest_move_of_the_host_A": 0.39, "segregation_energy_eV": -1.61}}], "lowest_form": {"segregation_energy_eV": {"r²SCAN": -2.78, "PBEsol": -2.48, "RPBE": -2.51}, "agreement": "The methods agree on the sign. In r²SCAN, PBEsol and RPBE the boundary binds the guest. They span 0.30 eV, or 11% of the largest."}, "cohesion": {"method": "The cell is parted at the weakest cut that was found for the clean boundary (others may be as weak) by 13 Å of vacuum, with a dipole correction, and relaxed. The change in the work of separation is the guest's energy on the faces less that in its lowest form at the boundary (Rice and Wang's measure), so a positive one strengthens it and a negative one embrittles it. This is ideal brittle parting, with no plasticity, and it matters only as far as the guest gathers there. r²SCAN relaxed 7 of the potential's forms on the faces.", "lab_check": "Too few measurements could be compared to pass or fail our changes to cohesion in conducting compounds. r²SCAN had the right sign for 0 of 2 guests that mechanical tests find to strengthen NiAl's boundaries, or for 2 of 2 with the guest left where the cut finds it. No other compound was checked.", "doubts": ["Some of these results are doubtful; see the notes after them."], "with_the_guest_in_its_lowest_form_on_or_just_under_either_face": {"form": "added, 1.3 Å beyond the outermost plane of a face that ends in Mo and Si, with an atom of Si pushed out of its site", "r²SCAN": {"site_without_the_guest": {"neighbours": "4 Si at a mean 2.62 Å and 2 Mo at a mean 2.52 Å"}, "guest_to_the_pushed_atom_A": 1.67, "guest_off_that_site_A": 2.22, "guest_to_neighbours_A": {"Si": [1.67], "Mo": [1.95]}, "largest_move_of_the_host_but_for_the_pushed_atom_A": 0.33, "guest_Bader_charge_e": -1.38, "change_in_work_function_eV": 0.49, "segregation_energy_eV": -5.02}, "change_in_work_of_separation_eV_per_guest": {"r²SCAN": -2.24, "PBEsol": -2.14, "RPBE": -2.33}, "at_this_coverage": {"r²SCAN": {"J_m2": -0.44, "percent_of_the_clean_work": -12.4}}, "agreement": "The methods agree on the sign. In r²SCAN, PBEsol and RPBE it lowers the work of separation of the boundary. They span 0.19 eV, or 8% of the largest."}, "with_the_guest_left_where_that_cut_finds_it": {"form": "added, 0.7 Å beyond the outermost plane of a face that ends in Mo and Si", "r²SCAN": {"guest_to_neighbours_A": {"Si": [1.7, 1.7]}, "largest_move_of_the_host_A": 0.14, "guest_Bader_charge_e": -1.68, "change_in_work_function_eV": 0.16, "segregation_energy_eV": -4.51}, "change_in_work_of_separation_eV_per_guest": {"r²SCAN": -1.73, "PBEsol": -1.68, "RPBE": -1.8}, "at_this_coverage": {"r²SCAN": {"J_m2": -0.34, "percent_of_the_clean_work": -9.6}}, "agreement": "The methods agree on the sign. In r²SCAN, PBEsol and RPBE it lowers the work of this parting, which isn't the easiest. They span 0.12 eV, or 7% of the largest."}, "notes_on_the_results": {"doubts": ["In r²SCAN, on the faces, the cell without the guest is magnetic, which may be an artefact.", "So its faces are metastable, and the value of a guest that disturbs them is unsure by up to about 0.4 eV."]}}, "structure": {"about": "The lowest form at the boundary, relaxed in r²SCAN, in Å, from the guest outwards. The boundary is normal to z.", "cell": [[6.792, -5.982, 0.0], [6.792, 5.982, 0.0], [0.0, 0.0, 24.034]], "atoms": "O 0.00 0.00 0.00; Si -0.46 1.23 1.02; Si 1.71 0.03 0.26; Si -0.14 -1.72 -0.84; Si -0.31 -1.77 1.60; Mo 0.04 -0.02 -2.86; Si -2.17 -0.83 -1.86; Si 2.28 -0.81 -1.84; Mo -2.22 1.79 -1.29; Si -3.20 -0.02 0.08; Mo 2.08 -2.42 0.37; Mo 2.38 1.77 -1.28; Si 1.93 -0.76 2.48; Si 0.05 2.49 -2.15; Mo 1.90 1.84 1.99; Mo -0.33 0.10 3.42; Mo -2.44 -2.42 0.37; Si -2.54 -0.73 2.41; Mo -0.21 3.59 0.38; Mo -2.63 1.82 1.93; Si -0.34 2.70 2.96; Si 0.05 -2.57 -3.25; Si 4.04 1.13 0.88; Mo 0.09 -4.22 -1.24; Si -2.22 0.89 -3.71; Si 2.32 0.88 -3.71; Si -2.19 -3.47 -2.13; Mo -0.38 -4.19 1.96; Si -0.34 -2.49 3.96; Si 2.33 -3.47 -2.15; Si 4.22 -1.64 1.52; Si 4.37 -1.78 -0.89; Si 1.92 -3.33 2.89; Si 1.93 0.97 4.39; Si 0.06 1.73 -4.71; Mo -2.21 -1.72 -4.22; Si -4.67 -1.79 -0.87; Mo 2.32 -1.71 -4.22; Si -2.60 -3.31 2.90; Si -2.60 0.96 4.37; Si -2.21 3.41 -3.26; Si -5.04 1.08 0.86; Si 2.33 3.41 -3.26; Mo -4.48 -0.01 -2.76; Si 0.05 -0.84 -5.20; Mo 4.57 0.00 -2.75; Si -4.85 -1.65 1.52; Mo 4.19 0.10 3.40; Si 0.10 5.17 -1.83; Mo 1.92 -1.60 4.88; Si 1.94 3.53 3.94; Si -0.34 1.82 5.40; Mo -2.60 -1.60 4.87; Si -0.31 5.24 2.43; Si 5.85 -0.02 0.10; Si -2.61 3.52 3.93; Mo -4.85 0.11 3.39; Si -0.34 -0.75 5.86; Mo 0.05 4.27 -4.20; Si 0.05 -5.10 -3.69; Mo -0.35 4.39 4.88; Si -2.21 0.00 -6.19; Si 2.33 0.00 -6.19; Mo -2.21 2.57 -5.71; Mo 0.06 -3.42 -5.70; Mo 2.33 2.57 -5.71; Si -0.33 -5.03 4.38; Si -4.47 1.73 -4.69; Si 4.59 1.73 -4.69; Si -4.47 -0.84 -5.16; Si 4.58 -0.84 -5.16; Si 4.18 1.83 5.39; Si 1.92 -4.16 5.39; Si 1.92 0.10 6.89; Mo 1.92 2.68 6.36; Mo -0.35 -3.31 6.36; Si 4.18 -0.74 5.86; Mo 0.06 0.85 -7.19; Si -2.61 0.10 6.88; Mo -2.61 2.67 6.35; Si -2.20 -2.57 -6.66; Si 0.06 3.41 -6.66; Si 2.32 -2.57 -6.66; Si -4.87 -0.74 5.85; Si 0.06 -1.71 -7.68; Mo -0.35 0.98 7.84; Si 1.92 -2.47 7.35; Si -0.35 3.52 7.35; Si -2.61 -2.46 7.35; Mo -4.46 0.85 -7.17; Si -0.35 -1.62 8.35; Mo 4.59 0.85 -7.17; Si -2.20 1.72 -8.11; Si 2.33 1.72 -8.11; Mo 4.18 0.98 7.84; Mo -2.21 -0.85 -8.65; Mo 2.32 -0.85 -8.65; Si -4.47 -1.71 -7.67; Si 4.58 -1.71 -7.67; Si -6.73 0.00 -6.19; Si 0.06 -4.26 -8.11; Si 1.91 1.84 8.79; Mo -4.87 0.98 7.84; Si -2.62 1.84 8.78; Si 6.44 0.10 6.89; Si 4.18 -1.62 8.35; Si 0.07 2.57 -9.15; Mo 1.92 -0.73 9.28; Si 0.03 -0.01 -9.60; Mo -2.60 -0.73 9.28; Si -0.35 -4.15 8.79; Si -4.87 -1.62 8.35; Si -2.19 -3.41 -9.15; Si 2.33 -3.41 -9.15; Mo 0.06 5.13 -8.65; Si -0.38 0.08 10.20; Si -0.35 2.74 9.89; Mo 0.10 -2.58 -10.10; Si 1.91 -3.24 9.89; Si -4.50 -0.01 -9.60; Si 4.56 -0.01 -9.60; Mo -0.34 5.25 9.28; Si -2.62 -3.24 9.89; Si -2.22 0.89 -10.50; Si 2.31 0.89 -10.50; Mo -2.16 3.40 -10.10; Mo 2.37 3.40 -10.10; Si 4.14 0.08 10.20; Mo -0.38 -2.50 10.77; Si -4.91 0.08 10.20; Si 2.12 1.06 11.16; Si -2.41 1.06 11.16; Mo 1.88 3.49 10.77; Si -2.02 -1.84 -11.17; Si 2.51 -1.84 -11.17; Mo -2.64 3.49 10.77; Si 0.04 -5.09 -10.50; Mo -0.09 1.67 -11.66; Si 0.25 4.14 -11.17; Si 0.66 -0.73 -11.91; Si -0.14 -4.92 11.16; Si -3.87 -0.73 -11.91; Mo 4.44 1.67 -11.66; Mo -4.62 1.67 -11.66; Si 5.19 -0.73 -11.91"}, "run_times": ["relaxations with the learned potential PET-MAD, which propose the guest's sites, 4 runs (81 to 144 atoms): 119 to 574 s each on 16 vCPUs (AMD EPYC).", "r²SCAN relaxation, 19 runs (81 to 145 atoms): 50 to 221 s each on 8 vCPUs (AMD EPYC).", "r²SCAN single point, with a search for lower electronic states, in the DFT code, 5 runs (81 to 82 atoms): 267 to 437 s each on 8 vCPUs (AMD EPYC).", "PBEsol stresses of the perfect crystal, for its lattice, in the DFT code (3 atoms): 20 s on 16 vCPUs (AMD EPYC).", "PBEsol single point, with a search for lower electronic states, in the DFT code, 4 runs (81 to 82 atoms): 125 to 253 s each on 8 vCPUs (AMD EPYC).", "RPBE stresses of the perfect crystal, for its lattice, in the DFT code (3 atoms): 19 s on 16 vCPUs (AMD EPYC).", "RPBE single point, with a search for lower electronic states, in the DFT code, 4 runs (81 to 82 atoms): 143 to 227 s each on 8 vCPUs (AMD EPYC).", "r²SCAN single point, with a search for lower electronic states, in the DFT code, 2 runs (144 atoms): 27 to 91 s each on one H200.", "r²SCAN single point, with a search for lower electronic states, in the DFT code, 6 runs (145 atoms): 359 to 596 s each on 16 vCPUs (AMD EPYC).", "PBEsol single point, with a search for lower electronic states, in the DFT code, 4 runs (144 to 145 atoms): 17 to 36 s each on one H200.", "RPBE single point, with a search for lower electronic states, in the DFT code, 3 runs (144 to 145 atoms): 18 to 80 s each on one H200.", "RPBE single point, with a search for lower electronic states, in the DFT code, 4 runs (144 to 433 atoms): 20 to 57 s each on one H100.", "r²SCAN relaxation, 7 runs (144 to 433 atoms): 20 to 33 s each on one H100.", "r²SCAN relaxation, 8 runs (144 to 145 atoms): 23 to 105 s each on one H200.", "r²SCAN single point, with a search for lower electronic states, in the DFT code, 4 runs (145 to 433 atoms): 61 to 98 s each on one H100.", "PBEsol single point, with a search for lower electronic states, in the DFT code, 3 runs (145 to 433 atoms): 28 to 42 s each on one H100.", "rev-vdW-DF2 stresses of the perfect crystal, for its lattice, in the DFT code (3 atoms): 36 s on 16 vCPUs (Intel Xeon).", "rev-vdW-DF2 single point, with a search for lower electronic states, in the DFT code, 2 runs (81 to 82 atoms): 183 to 313 s each on 8 vCPUs (AMD EPYC, Intel Xeon).", "rev-vdW-DF2 single point, with a search for lower electronic states, in the DFT code, 2 runs (432 to 433 atoms): 29 to 45 s each on one H100."]}